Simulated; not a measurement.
{"formula": "Sc4Mg3Rh", "space_group": "P4/mmm", "property": "relaxed structure and formation energy", "method": {"name": "r²SCAN", "program": "dft", "known_error": "On alloys and other crystals with few anions or none in our tests, it missed measured formation enthalpies by 0.05 eV per atom and volumes by 1.5% on average. Its competing phases and elements may have used any of our builds. Put on one zero, their energies agreed within 0.13 meV per atom in nine of ten, but about one magnetic run in fifty ended in another state."}, "notes": ["A learned potential took the relaxation's first steps, and DFT finished it. No distortion of lower symmetry was looked for, except any that an order of spins or orbitals brings, so the crystal may be unstable against one.", "The hull is built from a list of measured and predicted phases of these elements, in the same method. Most of those were relaxed by a learned potential and then loosely by DFT, which in a few left the potential's cell as it was.", "In our tests the cohesive energies of 22 transition metals missed by 0.4 eV per atom on average, and a compound carries its elements' errors in proportion.", "The states at the Fermi level are averaged over about 0.1 eV.", "A label such as Sc1 counts that element's sites, in the structure's order.", "The formation energy is relative to hcp Sc (ferromagnetic in r²SCAN, unlike the real metal; the moments lower that metal by about 40 meV per Sc atom), hcp Mg and fcc Rh.", "Our list of phases has no other structure of this formula, so none was compared."], "caution": "Some of these results are doubtful; see the notes after them.", "structure": {"cell": {"a": 3.328, "c": 15.595}, "sites": [["Sc", "2g", 0, 0, 0.1339], ["Sc", "2g", 0, 0, 0.4025], ["Mg", "1c", 0.5, 0.5, 0], ["Mg", "2h", 0.5, 0.5, 0.265], ["Rh", "1d", 0.5, 0.5, 0.5]], "relaxed_in": "r²SCAN", "before_relaxation": {"source": "a calculated one from the Alexandria database", "space_group": "P4/mmm", "cell": {"a": 3.343, "c": 15.5}, "sites": [["Sc", "2g", 0, 0, 0.1336], ["Sc", "2g", 0, 0, 0.4022], ["Mg", "1c", 0.5, 0.5, 0], ["Mg", "2h", 0.5, 0.5, 0.2651], ["Rh", "1d", 0.5, 0.5, 0.5]]}}, "values": {"formation_energy_eV_per_atom": -0.283, "energy_above_hull_meV_per_atom": 16, "cohesive_energy_eV_per_atom": 3.62, "band_gap_eV": 0.0, "states_at_fermi_level_per_eV_per_atom": 0.79, "unenhanced_sommerfeld_coefficient_mJ_per_K2_per_mol_of_atoms": 1.85, "density_g_per_cm3": 3.42, "volume_Å3_per_atom": 21.59, "magnetic_order": "antiferromagnetic", "kind_of_order_is_decided_in_this_method": false, "net_moment_μB_per_formula_unit": 0.0, "dimensions_of_bonding": 3, "is_polar": false, "nearest_neighbours_Å": {"Sc–Rh": 2.8, "Sc–Mg": 3.12}, "neighbours": {"Sc1": "8 Mg (4 at 3.12 and 4 at 3.15 Å) and 4 Sc at 3.33 Å [cuboctahedron]", "Sc2": "4 Rh at 2.80 Å, 5 Sc (1 at 3.04 and 4 at 3.33 Å) and 4 Mg at 3.18 Å", "Mg1": "8 Sc at 3.15 Å and 4 Mg at 3.33 Å [cuboctahedron]", "Mg2": "8 Sc (4 at 3.12 and 4 at 3.18 Å) and 4 Mg at 3.33 Å", "Rh": "8 Sc at 2.80 Å [cube]"}, "shortest_distances_of_other_pairs_Å": {"Rh–Rh": 3.33, "Mg–Rh": 3.66}, "lowest_mixture_of_other_formulas": [{"formula": "Sc11Rh4", "space_group": "Fm-3m", "share_of_atoms": 0.469, "formation_energy_eV_per_atom": -0.601, "structure_is_by_analogy": true}, {"formula": "ScMg3", "space_group": "P6_3/mmc", "share_of_atoms": 0.438, "formation_energy_eV_per_atom": -0.033, "structure_is_from": "the Materials Project"}, {"formula": "ScMg", "space_group": "Pm-3m", "share_of_atoms": 0.094, "formation_energy_eV_per_atom": -0.039, "structure_is_from": "the Materials Project"}], "energy_above_that_mixture_meV_per_atom": 16}, "notes_on_the_results": {"notes": ["The relaxed crystal is itself among the listed phases, one from Alexandria.", "The magnetic order is undecided, since the lowest states are too close to rank with confidence. DFT often gives a metal weak moments that the real one lacks, so this one's may not be real."]}, "run_times": {"relaxation_and_ground_state": ["The learned potential PET-MAD, first guess at the structure, which DFT may not use (8 atoms): 11 s on 4 vCPUs (Intel Xeon).", "r²SCAN single point, 15 runs: from 6 s (8 atoms, 256 k-points, light settings) to 1.8 min (16 atoms, 128 k-points, spin-polarised, light settings) on 4 vCPUs, summing to 11 min.", "r²SCAN single point (16 atoms, 128 k-points, spin-polarised, light settings): 40 s on 16 vCPUs (Intel Xeon).", "r²SCAN relaxation (8 atoms, 256 k-points, spin-polarised, 6 steps): 35 s on 4 vCPUs (Intel Xeon 6975P-C).", "r²SCAN relaxation (8 atoms, 484 k-points, spin-polarised, 6 steps): 52 s on 16 vCPUs (AMD EPYC).", "r²SCAN single point with band energies (8 atoms, 484 k-points, bands at 141 k-points, spin-polarised): 75 s on 4 vCPUs (Intel Xeon 6975P-C).", "Together these used 75 vCPU-minutes."]}}